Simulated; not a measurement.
{"formula": "Sr2InGa2", "space_group": "C2/m", "property": "plasma frequency and Fermi velocity", "method": {"name": "r²SCAN", "program": "The DFT code and BoltzTraP2 26.3.1", "known_error": "In our tests on 28 metals, its plasma frequencies missed the measured ones by 13% in the median and were mostly too high, most of all in the magnets Fe and FeSn, at 1.7 and 2.6 times the measured."}, "notes": ["BoltzTraP2 interpolated the bands from 1667 irreducible k-points. The sums over the Fermi surface are at 300 K, without spin–orbit coupling. The plasma frequency is Drude's, unscreened. All electrons are taken to have one mean free path λ, which isn't calculated. Correlations that make electrons heavier are left out."], "values": {"plasma_frequency_eV": 2.62, "rms_fermi_velocity_1e5_m_per_s": 4.09, "resistivity_times_mean_free_path_1e-16_ohm_m2": 31.7, "lowest_plasma_frequency_eV": 1.88, "highest_plasma_frequency_eV": 3.35, "resistivity_times_mean_free_path_along_best_axis_1e-16_ohm_m2": 19.0, "resistivity_times_mean_free_path_along_worst_axis_1e-16_ohm_m2": 61.0}, "structure": {"cell": {"a": 11.665, "b": 4.756, "c": 11.616, "beta": 118.5}, "sites": [["Sr", "4i", 0.0058, 0, 0.3262], ["Sr", "4i", 0.1892, 0, 0.1061], ["In", "4i", 0.2793, 0, 0.65], ["Ga", "4i", 0.3682, 0, 0.4504], ["Ga", "4i", 0.4819, 0, 0.1042]], "relaxed_in": "r²SCAN", "starting_structure": "a calculated one from the Alexandria database"}, "ground_state": {"method": "r²SCAN", "program": "dft", "energy_above_hull_meV_per_atom": 54, "magnetic_order": "none"}, "notes_on_the_results": {"notes": ["The plasma frequency is 3.35 eV along b, 2.41 at 5° from [101] and 1.88 at 5° from [10−1], with a root mean square of 2.62. On their own k-mesh, these sums have 0.44 states per eV and atom at the Fermi level.", "The resistivity times λ is 19.0 × 10⁻¹⁶ Ω m² along b, 38.9 at 5° from [101] and 61.0 at 4° from [10−1], with a harmonic mean of 31.7."]}, "run_times": {"this_property": ["r²SCAN single point with band energies, 7 runs (10 atoms, 192 k-points): from 13 s (bands at 82 k-points) to 49 s (bands at 1,667 k-points) on 16 vCPUs (AMD EPYC), summing to 2.9 min.", "BoltzTraP2, band interpolation and Boltzmann transport, 4 runs (10 atoms, 5 bands): from 3 s (82 irreducible k-points) to 14 s (1,667 irreducible k-points) on 4 vCPUs (AMD EPYC), summing to 24 s.", "Together these used 47 vCPU-minutes."]}}